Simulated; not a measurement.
{"formula": "Ba3CaSi2", "space_group": "Ibam", "property": "point defect", "of": {"defect": "interstitial H"}, "method": {"name": "r²SCAN supercell at one k-point, searched from several starting structures in PBEsol, corrected for its size, and set against HSE06's band edges", "program": "VASP 6.6.1, with our DFT code for the band edges and the permittivity, and pydefect 0.10.1 for the correction", "known_error": "Hydrogen's levels were 0.07 eV from measured ones on average in eight semiconductors; formation energies were 0.5 eV off for Schottky and Frenkel pairs, nearly all in halides, and a like calculation of neutral oxygen vacancies was 0.8 eV off."}, "notes": ["H₂ is taken as no richer than at 1000 K and 1 bar, and all else is at 0 K.", "Only its likeliest places were calculated, so a lower one may have been missed. Only the nearest neighbours are listed, so longer bonds may be left out."], "caution": "Some of these results are doubtful; see the notes after them.", "structure": {"cell": {"a": 7.693, "b": 16.066, "c": 7.276}, "sites": [["Ba", "4a", 0, 0, 0.25], ["Ba", "8j", 0.204, 0.313, 0], ["Ca", "4b", 0.5, 0, 0.25], ["Si", "8j", 0.2225, 0.6131, 0]], "relaxed_in": "r²SCAN", "starting_structure": "a calculated one from the Alexandria database"}, "values": {"host_band_gap_eV": 0.34, "stable_charges": [1, -1], "transition_levels": [{"charges": "+1/-1", "above_valence_band_eV": 0.23, "below_conduction_band_eV": 0.12}], "formation_energy_with_fermi_level_at_valence_band_top_eV": {"+1": 0.42, "-1": 0.87}, "formation_energy_with_fermi_level_in_mid_gap_eV": 0.59, "growth_for_these_energies": {"favours_the_defect": "most", "chemical_potentials_from_elements_at_0_K_eV": {"H": -0.82}, "in_equilibrium_with": ["the phases into which the crystal would decompose, in its place", "solid Ba₂Si from the Materials Project", "solid BaH₂ from the Materials Project", "solid Ba₃Si₂ (structure by analogy)"]}}, "ground_state": {"method": "r²SCAN", "program": "our DFT code", "energy_above_hull_meV_per_atom": 44, "magnetic_order": "none"}, "notes_on_the_results": {"notes": ["Charges from +1 to −1 were calculated, in a supercell of 48 atoms whose images lie 10.6 Å apart. There, at one mean-value k-point, away from Γ, VASP relaxed eleven defect structures with PBEsol, and then, with r²SCAN, the best at each charge that the defect held. A relaxation stops, often at its first step in the second functional, once it is predicted to gain under 4 meV more in the first or 8 meV in the second, and that gain is counted. One that runs out of steps may have up to 50 meV left. The size correction (after Kumagai and Oba) uses a static permittivity of 21 to 63 by axis, from our DFT code's perturbation theory with r²SCAN. That functional gives this crystal a direct gap of only 0.15 eV, so the permittivity is a rough one, from a coarse k-mesh that avoids the points of high symmetry.", "Aligned by the mean electrostatic potential, HSE06's valence-band top lies 0.18 eV below r²SCAN's, and its conduction-band bottom 0.03 eV above r²SCAN's, whose gap is 0.13 eV with the supercell's settings. Unless it is said below, a deep level stays put while those edges move, so its depth changes by that edge's shift.", "The level (+1/−1) takes more than one electron at once (negative U), and there the charge 0 lies 0.11 eV higher by a hydrogen-like estimate.", "At a charge of +1, it has 1 Si at 1.58 Å. At a charge of −1, it has 4 Ba at 2.62 to 2.76 Å.", "These energies put the crystal 44 meV per atom above its competing phases of other formulas, so it is taken as level with them, which narrows the chemical potentials' range or fixes them. From H₂ gas at 1000 K and 1 bar, whatever else that would form, H⁺ costs 0.31 eV with the Fermi level at the valence-band top.", "The remaining notes are on the crystal's structure and ground state.", "In r²SCAN, a gap as narrow as this crystal's is often half the real one, or less."]}, "run_times": {"this_property": ["Our DFT code, r²SCAN single point, 2 runs (12 atoms): 5 s (24 k-points) and 9 s (96 k-points) on 4 vCPUs (AMD EPYC).", "Our DFT code, HSE06 single point with band energies, 3 runs (12 atoms, 32 k-points): from 2.4 min to 3.3 min (both of those: bands at 4 k-points) on 16 vCPUs, summing to 8.3 min.", "Our DFT code, r²SCAN single point with band energies (12 atoms, 48 k-points, bands at 4 k-points): 17 s on 4 vCPUs (Intel Xeon).", "Our DFT code, r²SCAN DFPT permittivity and Born charges with their ground state (12 atoms, 16 k-points): 2.3 min on 16 vCPUs (AMD EPYC).", "Our DFT code, r²SCAN DFPT Γ-point phonons with their ground state (12 atoms, 16 k-points): 9.3 min on 16 vCPUs (Intel Xeon).", "pydefect, finite-size charge corrections, 16 runs: 2 to 3 s each on 4 vCPUs (AMD EPYC), summing to 35 s.", "Its runs, timed or not, include those on the perfect crystal, and any on an element, but not those behind its hull of competing phases."]}}